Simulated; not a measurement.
{"formula": "SbAsO3", "space_group": "P2_1/c", "property": "effective masses", "method": {"name": "r²SCAN+rVV10 without spin–orbit coupling or phonons, as the bare bands' conductivity masses, averaged over each edge's carriers at 300 K", "program": "The DFT code and BoltzTraP2 26.3.1", "known_error": "We have no test on bands as narrow as its holes', whose masses depend strongly on the functional, and whose real carriers often hop as small polarons, while in our tests the electrons' masses of 12 semiconductors were 8% off HSE06's."}, "notes": ["A carrier's mass is the harmonic mean over directions.", "The distance to the next band is the least at one k-point, among the states within 0.1 eV of the edge.", "Spin–orbit coupling on its heavy atoms can change the masses markedly.", "Coordinates of k are in the reciprocal axes of the conventional cell.", "The remaining notes are on the crystal's structure and ground state.", "The gap in r²SCAN+rVV10 is typically 20 to 30% too narrow, by our tests."], "values": {"electron_mass_mₑ": 1.0, "electron_masses_by_direction_mₑ": {"at 9° from the normal to the ab plane": 0.86, "along b": 0.89, "at 9° from a": 1.6}, "electron_mass_within_layers_mₑ": 1.1, "electron_density_of_states_mass_mₑ": 1.6, "effective_density_of_conduction_states_at_300_K_per_cm3": 5.3e+19, "conduction_bottom_at": "near k = (0.47, 0, −0.67)", "distance_to_the_next_conduction_band_eV": 0.08, "hole_mass_mₑ": 3.4, "hole_masses_by_direction_mₑ": {"along b": 2.1, "at 9° from the normal to the ab plane": 3.3, "at 9° from a": 8.4}, "hole_mass_within_layers_mₑ": 4.7, "hole_density_of_states_mass_mₑ": 6.1, "effective_density_of_valence_states_at_300_K_per_cm3": 3.7e+20, "valence_top_at": "near k = (0.34, 0, 0.19)", "distance_to_the_next_valence_band_eV": 0.0}, "structure": {"cell": {"a": 4.553, "b": 13, "c": 6.735, "beta": 127.26}, "sites": [["Sb", "4e", 0.1846, 0.1444, 0.1772], ["As", "4e", 0.2801, 0.094, 0.7442], ["O", "4e", 0.0162, 0.5935, 0.6658], ["O", "4e", 0.1369, 0.2102, 0.5687], ["O", "4e", 0.3452, 0.6396, 0.4526]], "relaxed_in": "r²SCAN+rVV10", "starting_structure": "a measured one from the Crystallography Open Database"}, "ground_state": {"method": "r²SCAN+rVV10", "program": "dft", "energy_above_hull_meV_per_atom": 0, "magnetic_order": "none"}, "run_times": {"this_property": ["r²SCAN+rVV10 single point with band energies, 6 runs (20 atoms, 30 k-points): from 9 s (bands at 65 k-points) to 24 s (bands at 320 k-points) on 16 vCPUs (AMD EPYC), summing to 1.8 min.", "r²SCAN+rVV10 single point with band energies (20 atoms, 30 k-points, bands at 2 k-points): 16 s on 4 vCPUs (Intel Xeon).", "BoltzTraP2, band interpolation and Boltzmann transport (20 atoms, 7 bands, 730 irreducible k-points): 37 s on 4 vCPUs (AMD EPYC).", "Together these used 32 vCPU-minutes."]}}